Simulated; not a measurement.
{"formula": "Sr6Mg7H26", "space_group": "C2/m", "property": "orbital make-up of the electronic states", "method": {"name": "r²SCAN, with Löwdin's projections of the states", "program": "our DFT code", "known_error": "In our tests on 61 crystals, our DFT code and VASP agreed within 0.05 eV on a centre and 1 point on a share nine times in ten, but another choice of orbitals often changes a share by 10 to 60% of itself, and typically moves a centre by 0.1 eV, or by 0.3 for an early metal's d and 0.7 for a metal's p."}, "notes": ["Our DFT code projects the states on free atoms' orbitals, made orthogonal by Löwdin's method, and our own script averages over energy, so counts and shares are approximate.", "A shell's centre is the mean energy of the middle 80% of its filled states, over all its element's atoms, and its marks are the means around their 10% and 90% points. Its count includes its share of the bonds, so a formally empty shell has one too.", "Energies are from the valence-band top, and states are counted down to −12 eV. A shell may have gaps between its marks, so its centre is a mean and needn't be a level. Weight in a distant band can pull a mark far out, and the centre too.", "The shares of the highest filled and the lowest empty state are means over any states that are degenerate with them. Those within 0.3 eV can differ, since a flatter band nearby can outweigh that state.", "The rest of the states lies in shells that aren't named, such as most elements' outer s, or in no orbital, as between the atoms. Most metals' empty p shells aren't projected on, so their neighbours' counts and shares take in part of that weight.", "The empty d shell of Sr is projected on for the shares, and not for the counts.", "The d shell of Sr is wide enough to take in part of the neighbours' states, so its weight in the filled states can be too high.", "The remaining notes are on the crystal's structure and ground state.", "The measured crystal that matches it was made under high pressure, and may be only metastable at normal pressure.", "The gap in r²SCAN is typically 20 to 30% too narrow, by our tests."], "structure": {"cell": {"a": 18.14, "b": 5.618, "c": 11.55, "beta": 128.45}, "sites": [["Sr", "4i", 0.1443, 0, 0.4064], ["Sr", "4i", 0.1598, 0, 0.9018], ["Sr", "4i", 0.3512, 0, 0.8455], ["Mg", "2a", 0, 0, 0], ["Mg", "4h", 0, 0.2441, 0.5], ["Mg", "4i", 0.2783, 0, 0.2901], ["Mg", "4i", 0.4844, 0, 0.2207], ["H", "4i", 0.0931, 0, 0.5771], ["H", "4i", 0.1291, 0, 0.1684], ["H", "4i", 0.3503, 0, 0.0764], ["H", "4i", 0.3849, 0, 0.6708], ["H", "4i", 0.4122, 0, 0.4231], ["H", "8j", 0.0124, 0.2264, 0.6789], ["H", "8j", 0.0263, 0.2535, 0.9162], ["H", "8j", 0.2452, 0.2588, 0.6193], ["H", "8j", 0.2483, 0.2662, 0.8537]], "relaxed_in": "r²SCAN", "starting_structure": "a measured one, of the deuterated compound, from the Crystallography Open Database"}, "values": {"filled_shells": {"H 1s": {"electrons_per_atom": 1.7, "centre_eV": -2.21, "lower_mark_eV": -4.5, "upper_mark_eV": -0.7}}, "shares_within_0.3_eV_of_the_valence_band_top_percent": {"H 1s": 87, "Sr 4d": 9, "the rest": 3}, "shares_within_0.3_eV_of_the_conduction_band_bottom_percent": {"Sr 4d": 59, "H 1s": 6, "the rest": 35}, "shares_of_the_highest_filled_state_percent": {"H 1s": 92, "Sr 4d": 5, "the rest": 3}, "shares_of_the_lowest_empty_state_percent": {"Sr 4d": 59, "H 1s": 4, "the rest": 37}}, "ground_state": {"method": "r²SCAN", "program": "our DFT code", "energy_above_hull_meV_per_atom": 3, "magnetic_order": "none"}, "run_times": {"this_property": ["Our DFT code, r²SCAN single point with density of states, 2 runs (39 atoms, 5×5×5 k-mesh, 11×11×11 k-mesh for the density of states): 2.0 to 2.1 min each on 16 vCPUs (AMD EPYC).", "Of these, the runs added for the analysis of the shells (methods run: r²SCAN) used 34 vCPU-minutes.", "Of these, the runs added for the analysis of the band edges (methods run: r²SCAN) used 32 vCPU-minutes.", "A calculation may also rest on runs that weren't added for it."]}}